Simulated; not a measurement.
{"formula": "CsSnI3", "space_group": "Pnma", "property": "relaxed structure and ground state", "method": {"name": "SCAN", "program": "VASP 6.6.1", "in_general": "The crystal is relaxed with density functional theory in VASP, a plane-wave PAW code, using SCAN, a meta-GGA functional, with spin. DFT starts from a learned potential's guess (PET-MAD or PET-OMat) where that lies near the starting structure, and from the starting structure too where the guess goes far. A few collinear magnetic orders are tried wherever a moment survives, and the relaxation keeps the starting symmetry unless such an order lowers it. All this is at 0 K, for perfectly ordered crystals, without zero-point energy, spin–orbit coupling, a Hubbard U or long-range dispersion forces. VASP gives the energies, forces and stresses, and our own optimiser moves the atoms and the cell, with the stress corrected for the finite cutoff.", "caveats": ["Spin–orbit coupling, which is left out, may narrow this gap. In our tests on 207 iodides, pooled over methods from PBE and r²SCAN to hybrids and G₀W₀, it took 0.2 eV off the gap in the median, and up to 0.5.", "Two forms have this group. This is the yellow one, and the black perovskite is calculated apart."]}, "values": {"volume_Å3_per_atom": 44.87, "density_g_per_cm3": 4.68, "formation_energy_eV_per_atom": -1.019, "band_gap_eV": 2.33, "least_direct_gap_eV": 2.4, "magnetic_order": "none"}, "structure": {"cell": {"a": 10.532, "b": 4.758, "c": 17.911}, "sites": [["Cs", "4c", 0.0865, 0.25, 0.1682], ["Sn", "4c", 0.3445, 0.25, 0.9367], ["I", "4c", 0.2051, 0.25, 0.7924], ["I", "4c", 0.3327, 0.25, 0.4981], ["I", "4c", 0.471, 0.25, 0.1194]], "relaxed_in": "SCAN", "starting_structure": "a measured one from the Crystallography Open Database", "before_relaxation": {"space_group": "Pnma", "cell": {"a": 10.349, "b": 4.763, "c": 17.684}, "sites": [["Cs", "4c", 0.0862, 0.25, 0.1696], ["Sn", "4c", 0.343, 0.25, 0.937], ["I", "4c", 0.204, 0.25, 0.7913], ["I", "4c", 0.3334, 0.25, 0.4993], ["I", "4c", 0.4694, 0.25, 0.1182]]}}, "measured": ["Measured at 300 K: a = 10.349 Å, b = 4.763 Å and c = 17.684 Å (Chung et al., Journal of the American Chemical Society, 2012; COD 4117956). The relaxed volume is 3.0% larger. In the measured cell, the relaxed fractional coordinates put every atom within 0.03 Å of its measured place."], "notes_on_the_results": {"notes": ["Relaxed CsSnI₃: space group Pnma, 20 atoms in the primitive cell, 44.87 Å³ per atom, 4.68 g/cm³", "Neighbours: Cs has 9 I at 3.93 to 4.14 Å. Sn has 6 I at 2.97 to 3.53 Å [SnI₆ octahedron, uneven bonds, angles 84 to 95°]. I1 has 1 Sn at 2.97 Å and 4 Cs (2 at 3.93 and 2 at 3.95 Å). I2 has 2 Sn at 3.22 Å (95° apart) and 3 Cs (2 at 3.96 and 1 at 4.00 Å). I3 has 3 Sn (2 at 3.23 and 1 at 3.53 Å) and 2 Cs at 4.00 and 4.14 Å.", "Formation energy: −1.019 eV per atom, from bcc Cs (space group Im-3m), grey Sn (space group Fd-3m) and solid I₂ (space group Cmce).", "Magnetism: no moments survive from a start with parallel spins.", "Band gap (SCAN): 2.33 eV, indirect, from a point near k = (0, 0.17, 0) to a point near k = (0.44, 0, 0). The least direct gap is 2.40 eV, at a point near k = (0.37, 0, 0). Spin–orbit coupling, which is left out, may narrow this gap. In our tests on 207 iodides, pooled over methods from PBE and r²SCAN to hybrids and G₀W₀, it took 0.2 eV off the gap in the median, and up to 0.5. Here k is in the reciprocal axes of the conventional cell."]}, "run_times": {"this_calculation": ["VASP, SCAN single point (20 atoms, 6 k-points, spin-polarised, light settings): 26 min on 4 vCPUs (AMD EPYC).", "The learned potential PET-OMat, finite-difference Hessian to precondition DFT's relaxation, 2 runs (20 atoms): 12 to 13 s each on 4 vCPUs.", "VASP, SCAN relaxation, 2 runs (20 atoms): 29 min (30 k-points, 3 steps) and 35 min (6 k-points, 7 steps) on 16 vCPUs (AMD EPYC).", "VASP, SCAN single point with band energies (20 atoms, 12 k-points, bands at 57 k-points): 25 min on 16 vCPUs (Intel Xeon).", "Together these used 26 vCPU-hours."]}}